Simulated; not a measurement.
{"formula": "Sc4In3Sn", "space_group": "Pmm2", "property": "electric field gradients and quadrupole couplings", "method": {"name": "r²SCAN", "program": "dft", "known_error": "In our tests on 74 crystals, 83 quadrupole couplings of various elements lay typically 10% from the measured ones, and within 25% four times in five, though small ones can be far off."}, "notes": ["The gradients are for atoms at rest. Vzz is the tensor's principal value of largest size. A coupling is the size of eQVzz/h, for the isotope's tabulated quadrupole moment Q (Stone, IAEA, INDC(NDS)-0833, 2021). A site's number counts its element's sites in the structure's order.", "Spin–orbit coupling is left out, which can move the gradients at and beside In and Sn. In our tests it moved some heavy elements' by next to nothing, and Bi's in Bi₂Se₃ by over half."], "caution": "Some of these results are doubtful; see the notes after them.", "values": {"sites": {"Sc1": {"Vzz_1e21_V_per_m2": -0.97, "asymmetry": 0.15, "isotope": "45Sc", "quadrupole_coupling_size_MHz": 5.14, "highest_NQR_line_MHz": 1.1}, "Sc2": {"Vzz_1e21_V_per_m2": 0.62, "asymmetry": 0.06, "isotope": "45Sc", "quadrupole_coupling_size_MHz": 3.28, "highest_NQR_line_MHz": 0.703}, "Sc3": {"Vzz_1e21_V_per_m2": 0.76, "asymmetry": 0.02, "isotope": "45Sc", "quadrupole_coupling_size_MHz": 4.06, "highest_NQR_line_MHz": 0.87}, "Sc4": {"Vzz_1e21_V_per_m2": 0.46, "asymmetry": 0.36, "isotope": "45Sc", "quadrupole_coupling_size_MHz": 2.44, "highest_NQR_line_MHz": 0.515}, "In1": {"Vzz_1e21_V_per_m2": -6.35, "asymmetry": 0.79, "Vzz_axis": "along b", "isotope": "115In", "quadrupole_coupling_size_MHz": 119, "highest_NQR_line_MHz": 18.7}, "In2": {"Vzz_1e21_V_per_m2": -9.48, "asymmetry": 0.49, "Vzz_axis": "along b", "isotope": "115In", "quadrupole_coupling_size_MHz": 177, "highest_NQR_line_MHz": 28.9}, "In3": {"Vzz_1e21_V_per_m2": -6.42, "asymmetry": 0.82, "Vzz_axis": "along b", "isotope": "115In", "quadrupole_coupling_size_MHz": 120, "highest_NQR_line_MHz": 18.8}, "Sn": {"Vzz_1e21_V_per_m2": -8.12, "asymmetry": 0.23}}}, "structure": {"cell": {"a": 4.133, "b": 4.325, "c": 10.801}, "sites": [["Sc", "1a", 0, 0, 0], ["Sc", "1b", 0, 0.5, 0.5019], ["Sc", "1c", 0.5, 0, 0.2632], ["Sc", "1d", 0.5, 0.5, 0.7637], ["In", "1a", 0, 0, 0.7249], ["In", "1b", 0, 0.5, 0.2276], ["In", "1c", 0.5, 0, 0.5401], ["Sn", "1d", 0.5, 0.5, 0.0387]], "relaxed_in": "r²SCAN", "starting_structure": "a guess, made by putting other elements into a known structure and scaling its cell"}, "ground_state": {"method": "r²SCAN", "program": "dft", "energy_above_hull_meV_per_atom": 96, "magnetic_order": "none"}, "notes_on_the_results": {"notes": ["By Löwdin's projections, In1's p orbital along the axis of Vzz holds 1.01 electrons, and the two across it 0.85 each on average; In2's p orbital along the axis of Vzz holds 1.01 electrons, and the two across it 0.81 each on average; In3's p orbital along the axis of Vzz holds 1.00 electrons, and the two across it 0.84 each on average. These counts move charge from anions to cations, so they compare only between sites with like neighbours, and to about 0.03 electron. In our tests such counts followed large changes of a gradient, but not always those of about 10%.", "At Sc1, Sc2, Sc3, Sc4 and Sn, a coarser mesh of k-points may change the gradient by up to a quarter, or by 0.04 × 10²¹ V/m² where it is small.", "Where the asymmetry is near 1, Vzz's sign and axis say little."]}, "run_times": {"this_property": ["r²SCAN single point with electric field gradients, 2 runs (8 atoms): 18 s (968 k-points) and 26 s (2,100 k-points) on 16 vCPUs (AMD EPYC).", "r²SCAN single point (8 atoms, 432 k-points): 44 s on 4 vCPUs (AMD EPYC).", "Together these used 15 vCPU-minutes."]}}